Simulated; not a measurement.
{"formula": "GeV3O9", "space_group": "Cc", "property": "band gap and magnetic moments under pressure", "method": {"name": "r²SCAN+U (U = 1 eV on V), from cells of slightly less and more volume with the shape and atoms relaxed, at 0 K", "program": "dft", "known_error": "In our tests of r²SCAN on nine mostly stiff crystals without moments, the gap's dE/d ln V was on average 1.0 eV from the measured one and its dE/dP 7 meV per GPa, though a soft crystal's error per GPa can be many times that, and those tests say nothing of a magnet's slopes."}, "notes": ["The remaining notes are on the crystal's structure and ground state.", "r²SCAN+U can choose the wrong magnetic order, or give one to a crystal that really has none.", "A U can give moments to a compound with one d electron that really has none, as it does the metal SrVO₃, and VO₂, whose ions really pair."], "caution": "The crystal's structure or ground state is in some doubt; see the notes after the results.", "values": {"gap_slope_with_pressure_meV_per_GPa": -46.8, "gap_slope_with_log_volume_eV": 2.29, "least_direct_gap_slope_with_log_volume_eV": 1.8, "log_moment_slope_with_log_volume": -0.07, "hydrostatic_bulk_modulus_GPa": 49.0}, "structure": {"cell": {"a": 13.851, "b": 6.866, "c": 9.884, "beta": 126.35}, "sites": [["Ge", "4a", 0, 0.2456, 0], ["V", "4a", 0.1199, 0.4023, 0.8116], ["V", "4a", 0.2525, 0.0196, 0.7529], ["V", "4a", 0.3738, 0.3994, 0.6811], ["O", "4a", 0.0108, 0.3586, 0.8379], ["O", "4a", 0.0848, 0.4554, 0.1475], ["O", "4a", 0.144, 0.1157, 0.0877], ["O", "4a", 0.188, 0.1707, 0.8139], ["O", "4a", 0.2508, 0.499, 0.504], ["O", "4a", 0.3257, 0.1645, 0.6955], ["O", "4a", 0.3542, 0.1287, 0.4131], ["O", "4a", 0.4156, 0.4678, 0.3511], ["O", "4a", 0.4866, 0.3719, 0.661]], "relaxed_in": "r²SCAN+U (U = 1 eV on V)", "starting_structure": "a calculated one from the Alexandria database"}, "ground_state": {"method": "r²SCAN+U", "program": "dft", "energy_above_hull_meV_per_atom": 56, "band_gap_eV": 0.79, "magnetic_order": "ferromagnetic", "kind_of_order_is_decided_in_this_method": false}, "notes_on_the_results": {"notes": ["With 2% less and more volume (steps of 0.02 in ln V), and the shape and atoms relaxed, in the same magnetic order, the pressure changes by +0.98 and −0.98 GPa, which is a bulk modulus of 49.0 GPa. Each 1% of volume changes a by 0.43%, b by 0.12% and c by 0.45%, and the angles too.", "The r²SCAN+U gap changes by −46 meV when squeezed and by +46 meV when stretched, so dE/d ln V is 2.29 eV and dE/dP is −46.8 meV per GPa.", "The least direct gap changes by −36 meV when squeezed and by +37 meV when stretched, so its dE/d ln V is 1.80 eV and its dE/dP is −36.8 meV per GPa.", "The integral of the spin density's size, which is 0.11 μB per atom, changes by +0.15% when squeezed and by −0.13% when stretched, so d ln m/d ln V is −0.07. The net moment doesn't change.", "The remaining notes are on the crystal's structure and ground state.", "The magnetic order is undecided, since the lowest states are too close to rank with confidence."]}, "run_times": {"this_property": ["r²SCAN+U relaxation in a fixed cell, 7 runs (26 atoms, 108 k-points, spin-polarised): from 68 s (2 steps) to 3.9 min (8 steps) on 16 vCPUs (AMD EPYC), summing to 18 min.", "r²SCAN+U single point with band energies, 3 runs (26 atoms, 108 k-points, spin-polarised): from 60 s to 62 s (both of those: bands at 50 k-points) on 16 vCPUs (AMD EPYC), summing to 3.0 min.", "Together these used 5.7 vCPU-hours."]}}